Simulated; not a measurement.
{"formula": "Sr3Al3NbSi2O14", "space_group": "P321", "property": "lattice thermal conductivity", "of": {"temperature_K": 300}, "method": {"name": "the phonons' Boltzmann equation with three-phonon, four-phonon and isotope scattering, and wave-like tunnelling between branches, on forces from r²SCAN", "program": "The DFT code, phono3py 4.13 and FourPhonon 1.3, with our own scripts for the force constants", "known_error": "In our test of r²SCAN near 300 K on 44 crystals that are bonded in three dimensions, it lay typically 13% above single crystals' measured values and 50% above polycrystals', and one in ten was off by a factor of 2."}, "notes": ["The crystal is taken as perfectly ordered, and any mixing of its elements on one kind of site, as in a solid solution, would usually lower the conductivity, and greatly if their masses differ widely.", "The conductivity is a mean over directions, for the perfect lattice as it is at 0 K, whether or not that survives to this temperature.", "The force constants were fitted to the forces in 62 randomly displaced supercells, with Born charges found by perturbation theory with r²SCAN.", "The strongest bonds set the cubic forces' share, which says little of a loosely held atom.", "The carriers' medians are weighted by the heat that each mode carries, and that of the free path needn't be the product of the other two. These medians follow whichever modes still carry the heat, so more scattering can raise them.", "Branches are counted from the lowest at each wavevector.", "The phonons' mesh has 225 wavevectors, and a listed mode's share of the heat is that of all its equivalent wavevectors together. The modes nearest Γ also stand for the longer waves that the mesh misses, so their shares, and those of the lowest frequencies, depend on the mesh.", "Tunnelling between branches is in the conductivity, and is left out of the shares of the heat and of the medians.", "The grains' walls are taken to scatter every phonon. The values by axis within one grain have the bulk crystal's tunnelling.", "An element's sites are numbered in the order in which the structure lists them.", "Wavevectors q are in the reciprocal axes of the conventional cell.", "The remaining notes are on the crystal's structure and ground state.", "In a wide-gap oxide of Ti, V, Nb, Ta, Mo or W, the gap in r²SCAN is typically 0 to 15% below the measured edge of absorption, by our tests."], "values": {"conductivity_W_per_m_K": 2.6, "conductivity_by_axis_W_per_m_K": {"a": 2.3, "b": 2.3, "c": 3.2}, "isotopically_pure_conductivity_W_per_m_K": 2.6, "conductivity_in_100_nm_grains_W_per_m_K": 2.2, "conductivity_by_axis_within_one_100_nm_grain_W_per_m_K": {"a": 1.9, "b": 1.9, "c": 2.8}, "frequency_below_which_heat_is_carried_in_100_nm_grains_cm-1": {"50%": 72, "90%": 350}, "percent_of_heat_by_the_lowest_three_branches_in_100_nm_grains": 59, "lattice_thermal_diffusivity_mm2_per_s": 1.2, "isochoric_heat_capacity_MJ_per_m3_K": 2.26, "heat_carriers": {"median_free_path_nm": 14, "median_speed_km_per_s": 2.9, "median_lifetime_ps": 5.2, "percent_of_heat_capacity_that_carries_half_the_heat": 0.94}, "frequency_below_which_heat_is_carried_cm-1": {"50%": 64, "90%": 310}, "percent_of_heat_by_frequency_cm-1": {"0 to 50": 33, "50 to 100": 36, "100 to 150": 6, "150 to 200": 6, "200 to 250": 3, "250 to 300": 5, "300 to 350": 3, "350 to 400": 3, "400 to 450": 1, "over 450": 5}, "percent_of_heat_by_branch": {"1": 26, "2": 30, "3": 10, "4": 2, "5": 1, "6": 1, "7 to 69": 30}, "modes_that_carry_the_most_heat": [{"branch": 1, "at": "q = (1/5, 0, 0)", "equivalent_wavevectors": 6, "frequency_cm-1": 32, "speed_km_per_s": 3.3, "lifetime_ps": 17, "percent_of_heat": 6.5}, {"branch": 2, "at": "q = (1/5, 0, 0)", "equivalent_wavevectors": 6, "frequency_cm-1": 36, "speed_km_per_s": 3.6, "lifetime_ps": 13, "percent_of_heat": 6.2}, {"branch": 3, "at": "q = (1/5, 0, 0)", "equivalent_wavevectors": 6, "frequency_cm-1": 55, "speed_km_per_s": 4.9, "lifetime_ps": 5.6, "percent_of_heat": 4.6}, {"branch": 2, "at": "q = (0, 1/5, 1/9)", "equivalent_wavevectors": 6, "frequency_cm-1": 41, "speed_km_per_s": 3.2, "lifetime_ps": 15, "percent_of_heat": 4.3}, {"branch": 2, "at": "q = (1/5, 0, 1/9)", "equivalent_wavevectors": 6, "frequency_cm-1": 43, "speed_km_per_s": 3.4, "lifetime_ps": 10, "percent_of_heat": 3.5}, {"branch": 2, "at": "q = (1/5, 1/5, 1/9)", "equivalent_wavevectors": 12, "frequency_cm-1": 64, "speed_km_per_s": 3.0, "lifetime_ps": 8.1, "percent_of_heat": 3.4}, {"branch": 1, "at": "q = (0, 1/5, 1/9)", "equivalent_wavevectors": 6, "frequency_cm-1": 40, "speed_km_per_s": 3.0, "lifetime_ps": 13, "percent_of_heat": 3.3}, {"branch": 1, "at": "q = (1/5, 0, 1/9)", "equivalent_wavevectors": 6, "frequency_cm-1": 41, "speed_km_per_s": 3.1, "lifetime_ps": 10, "percent_of_heat": 2.8}], "heat_capacity_weighted_anharmonic_linewidth_percent_of_frequency": 2.1, "cubic_forces_at_classical_thermal_displacements_percent_of_harmonic": 14, "four_phonon_percent_of_heat_carrying_phonons_scattering": 12, "tunnelling_percent_of_conductivity": 21}, "structure": {"cell": {"a": 8.229, "c": 5.009}, "sites": [["Sr", "3e", 0.426, 0, 0], ["Al", "3f", 0.7421, 0, 0.5], ["Nb", "1a", 0, 0, 0], ["Si", "2d", "1/3", "2/3", 0.4708], ["O", "2d", "1/3", "2/3", 0.7897], ["O", "6g", 0.1026, 0.2231, 0.7632], ["O", "6g", 0.1649, 0.6938, 0.3412]], "relaxed_in": "r²SCAN", "starting_structure": "a calculated one from the Materials Cloud three-dimensional crystals database, as copied in the data set Massive Atomic Diversity"}, "ground_state": {"method": "r²SCAN", "program": "dft", "energy_above_hull_meV_per_atom": 0, "magnetic_order": "none"}, "notes_on_the_results": {"notes": ["The conductivity would be 18% higher without four-phonon scattering, and unchanged in the relaxation-time approximation.", "Our own correction for the longest sound waves, which phono3py's mesh samples poorly, gives 13% of the conductivity.", "Tunnelling isn't calculated again for the mean values without four-phonon scattering, with one isotope of each element and in grains, but is held at 0.56 W/(m K).", "By the fitted force constants, the lowest optical mode at Γ is 77 cm⁻¹, with 74% of its kinetic energy on O (71% on O3) and 18% on Sr; and the lowest mode of the waves that double the cell, at M, is 68 cm⁻¹, moving the atoms mostly perpendicular to c, with 39% of its kinetic energy on Sr, 28% on O (17% on O2) and 21% on Nb.", "A separate calculation of its harmonic spectrum, by frozen waves, found no imaginary mode at its own wavevectors."]}, "run_times": {"this_property": ["Drawing of randomly displaced supercells: 2 s on 4 vCPUs (AMD EPYC).", "r²SCAN single point, 56 runs: from 10 s (115 atoms, 2 k-points) to 29 s (115 atoms, 4 k-points) on 16 vCPUs, summing to 14 min.", "r²SCAN single point, 10 runs: from 19 s to 28 s (both of those: 92 atoms, 2 k-points) on 4 vCPUs (AMD EPYC), summing to 3.9 min.", "r²SCAN DFPT permittivity and Born charges with their ground state (23 atoms, 36 k-points, further k-points of its own for the field's response): 17 s on 16 vCPUs (AMD EPYC).", "phono3py and FourPhonon, phonon Boltzmann transport with three-phonon scattering and randomly sampled four-phonon processes, after a fit of force constants to given forces (23 atoms, 225 three-phonon q-points): 3.2 min on 16 vCPUs (Intel Xeon).", "Together these used 4.9 vCPU-hours."]}}